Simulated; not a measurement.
{"formula": "ScCu2", "space_group": "I4/mmm", "property": "relaxed structure and ground state", "method": {"name": "PBE+D3", "program": "dft", "in_general": "The crystal is relaxed with density functional theory in a plane-wave PAW code, using PBE+D3, with spin. That is PBE, a GGA functional, with the D3(BJ) correction for dispersion forces. DFT starts from a learned potential's guess (PET-MAD or PET-OMat) where that lies near the starting structure, and from the starting structure too where the guess goes far. A few collinear magnetic orders are tried wherever a moment survives, and the relaxation keeps the starting symmetry unless such an order lowers it. All this is at 0 K, for perfectly ordered crystals, without zero-point energy, spin–orbit coupling or a Hubbard U."}, "values": {"volume_Å3_per_atom": 14.47, "density_g_per_cm3": 6.58, "formation_energy_eV_per_atom": -0.257, "band_gap_eV": 0.0, "magnetic_order": "none"}, "structure": {"cell": {"a": 3.246, "c": 8.24}, "sites": [["Sc", "2a", 0, 0, 0], ["Cu", "4e", 0, 0, 0.3265]], "relaxed_in": "PBE+D3", "starting_structure": "a calculated one from the Materials Project", "before_relaxation": {"space_group": "I4/mmm", "cell": {"a": 3.276, "c": 8.326}, "sites": [["Sc", "2a", 0, 0, 0], ["Cu", "4e", 0, 0, 0.3262]]}}, "notes_on_the_results": {"notes": ["Relaxed ScCu₂: space group I4/mmm, 3 atoms in the primitive cell, 14.47 Å³ per atom, 6.58 g/cm³", "Neighbours: Sc has 10 Cu (2 at 2.69 and 8 at 2.70 Å) and 4 Sc at 3.25 Å. Cu has 5 Cu (4 at 2.62 and 1 at 2.86 Å) and 5 Sc (1 at 2.69 and 4 at 2.70 Å).", "Formation energy: −0.257 eV per atom, from hcp Sc (space group P6_3/mmc) and fcc Cu (space group Fm-3m).", "Magnetism: no moments. No lower state came from starting with parallel spins.", "Band gap (PBE+D3): none, so it is a metal. The density of states at the Fermi level, averaged over about 0.1 eV, is 0.39 per eV per atom."]}, "run_times": {"this_calculation": ["PBE+D3 single point, 4 runs (3 atoms): from 3 s (200 k-points, spin-polarised) to 4 s (864 k-points, spin-polarised, light settings) on 4 vCPUs (AMD EPYC), summing to 14 s.", "PBE+D3 relaxation, 2 runs (3 atoms): 4 s (864 k-points, 6 steps) and 11 s (4,800 k-points, 5 steps) on 4 vCPUs (AMD EPYC).", "PBE+D3 single point with band energies (3 atoms, 972 k-points, bands at 387 k-points): 5 s on 4 vCPUs (AMD EPYC).", "s-dftd3, D3 dispersion energies at several volumes (3 atoms): 1 s on 4 vCPUs (Intel Xeon).", "Together these used 2.3 vCPU-minutes."]}}